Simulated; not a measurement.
{"formula": "CsRb(BH4)2", "space_group": "R-3m", "property": "effective masses", "method": {"name": "r²SCAN without spin–orbit coupling or phonons, as the bare bands' conductivity masses, averaged over each edge's carriers at 300 K", "program": "The DFT code and BoltzTraP2 26.3.1", "known_error": "We have no test on bands as narrow as its holes', whose masses depend strongly on the functional, and whose real carriers often hop as small polarons, while in our tests the electrons' masses of 12 semiconductors were 8% off HSE06's."}, "notes": ["A carrier's mass is the harmonic mean over directions.", "The distance to the next band is the least at one k-point, among the states within 0.1 eV of the edge.", "Spin–orbit coupling splits a degenerate valence top, and can make the holes' density-of-states mass lighter.", "Coordinates of k are in the reciprocal axes of the conventional cell.", "The remaining notes are on the crystal's structure and ground state.", "The gap in r²SCAN is typically 20 to 30% too narrow, by our tests."], "structure": {"cell": {"a": 5.059, "c": 24.567}, "sites": [["Cs", "3a", 0, 0, 0], ["Rb", "3b", 0, 0, 0.5], ["B", "6c", 0, 0, 0.2454], ["H", "6c", 0, 0, 0.2954], ["H", "18h", 0.132, 0.868, 0.771]], "relaxed_in": "r²SCAN", "starting_structure": "a calculated one, made by putting other elements into a structure from the Materials Project or the Crystallography Open Database and relaxing it with the learned potential PET-OMat"}, "values": {"electron_mass_mₑ": 0.62, "electron_masses_by_direction_mₑ": {"in the ab plane": 0.61, "along c": 0.64}, "electron_density_of_states_mass_mₑ": 1.3, "effective_density_of_conduction_states_at_300_K_per_cm3": 3.9e+19, "conduction_bottom_at": "zone-boundary point k = (0, 0.5, 1)", "distance_to_the_next_conduction_band_eV": 1.61, "hole_mass_mₑ": 4.8, "hole_masses_by_direction_mₑ": {"in the ab plane": 4.9, "along c": 4.6}, "hole_density_of_states_mass_mₑ": 7.2, "effective_density_of_valence_states_at_300_K_per_cm3": 4.9e+20, "valence_top_at": "Γ", "distance_to_the_next_valence_band_eV": 0.0}, "ground_state": {"method": "r²SCAN", "program": "dft", "energy_above_hull_meV_per_atom": 2, "magnetic_order": "none"}, "notes_on_the_results": {"notes": ["Two bands meet at the valence top, to within 5 meV."]}, "run_times": {"this_property": ["r²SCAN single point with band energies, 2 runs (12 atoms, 49 k-points): 6 s (bands at 14 k-points) and 7 s (bands at 35 k-points) on 4 vCPUs (Intel Xeon).", "r²SCAN single point with band energies, 4 runs (12 atoms, 49 k-points): from 4 s (bands at 261 k-points) to 5 s (bands at 320 k-points) on 16 vCPUs (AMD EPYC), summing to 18 s.", "BoltzTraP2, band interpolation and Boltzmann transport (12 atoms, 6 bands, 481 irreducible k-points): 17 s on 4 vCPUs (AMD EPYC).", "Together these used 6.8 vCPU-minutes."]}}